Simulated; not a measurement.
{"formula": "Al2Te2IBr", "space_group": "Cm", "property": "relaxed structure and formation energy", "method": {"name": "r²SCAN+rVV10", "program": "our DFT code", "known_error": "On crystals of molecules or chains in our tests, it missed measured formation enthalpies by 0.07 eV per atom and volumes by 3% on average. Its competing phases and elements may have used any of our builds. Put on one zero, their energies agreed within 0.13 meV per atom in nine of ten, but about one magnetic run in fifty ended in another state."}, "notes": ["The values with spin–orbit coupling rest on a further run, with no atom moved. All the others leave it out. In our tests on six compounds, our DFT code and VASP differed by 0.01 eV per atom on average in the coupling's effect on the formation energy.", "The hull is built from a list of measured and predicted phases of these elements, in the same method. Most of those were relaxed by a learned potential and then loosely by DFT, which in a few left the potential's cell as it was.", "A label such as Al1 counts that element's sites, in the structure's order.", "Our list of phases has no other structure of this formula, so none was compared.", "The gap in r²SCAN+rVV10 is typically 20 to 30% too narrow, by our tests.", "With spin–orbit coupling a gap in r²SCAN+rVV10 is usually too narrow, so it needn't be nearer the real one than the gap without."], "caution": "Some of these results are doubtful; see the notes after them.", "values": {"formation_energy_eV_per_atom": -0.74, "energy_above_hull_meV_per_atom": 19, "cohesive_energy_eV_per_atom": 3.31, "band_gap_eV": 2.2, "gap_is_direct": false, "least_direct_gap_eV": 2.36, "density_g_per_cm3": 4.01, "volume_Å3_per_atom": 35.65, "magnetic_order": "none", "formation_energy_with_spin_orbit_eV_per_atom": -0.729, "band_gap_with_spin_orbit_eV": 1.96, "least_direct_gap_with_spin_orbit_eV": 2.2, "dimensions_of_bonding": 1, "is_polar": true, "nearest_neighbours_Å": {"Al–Br": 2.27, "Al–I": 2.49, "Al–Te": 2.66}, "neighbours": {"Al1": "1 Br at 2.27 Å and 3 Te (2 at 2.66 and 1 at 2.68 Å) [AlBrTe₃ tetrahedron, angles 100 to 118°]", "Al2": "1 I at 2.49 Å and 3 Te (2 at 2.66 and 1 at 2.68 Å) [AlITe₃ tetrahedron, angles 100 to 118°]", "Te1": "3 Al (2 at 2.66 and 1 at 2.68 Å)", "Te2": "3 Al (2 at 2.66 and 1 at 2.68 Å)", "I": "1 Al at 2.49 Å", "Br": "1 Al at 2.27 Å"}, "shortest_distances_of_other_pairs_Å": {"Al–Al": 3.32}, "lowest_mixture_of_other_formulas": [{"formula": "AlTeBr", "space_group": "Pnnm", "share_of_atoms": 0.5, "formation_energy_eV_per_atom": -0.87, "structure_is_from": "Alexandria"}, {"formula": "AlTeI", "space_group": "P2_1/c", "share_of_atoms": 0.5, "formation_energy_eV_per_atom": -0.648, "structure_is_by_analogy": true}], "energy_above_that_mixture_meV_per_atom": 19}, "structure": {"cell": {"a": 15.705, "b": 4.085, "c": 6.686, "beta": 94.14}, "sites": [["Al", "2a", 0, 0, 0], ["Al", "2a", 0.3394, 0, 0.0816], ["Te", "2a", 0.4985, 0, 0.2542], ["Te", "2a", 0.8406, 0, 0.8272], ["I", "2a", 0.2283, 0, 0.3291], ["Br", "2a", 0.1006, 0, 0.7725]], "relaxed_in": "r²SCAN+rVV10", "before_relaxation": {"source": "a calculated one from the Open Quantum Materials Database", "space_group": "Cm", "cell": {"a": 16.143, "b": 4.144, "c": 7.641, "beta": 96.68}, "sites": [["Al", "2a", 0, 0, 0], ["Al", "2a", 0.353, 0, 0.1251], ["Te", "2a", 0.5185, 0, 0.2253], ["Te", "2a", 0.8347, 0, 0.8991], ["I", "2a", 0.261, 0, 0.368], ["Br", "2a", 0.0837, 0, 0.7791]]}}, "notes_on_the_results": {"notes": ["DFT reaches this structure both by itself and after a learned potential has taken the relaxation's first steps. No distortion of lower symmetry was looked for, except any that an order of spins or orbitals brings, so the crystal may be unstable against one.", "The crystal's relaxation moved far from the starting structure.", "Through its 3 Te and 1 Br, Al1 shares edges with 2 Al, and corners with 2 Al (Al–Te–Al 100°). Through its 3 Te and 1 I, Al2 shares edges with 2 Al, and corners with 2 Al (Al–Te–Al 100°).", "The strongest bonds, judged by their lengths, form chains, and the shortest contact between those is I–Br at 3.70 Å.", "The formation energy is relative to fcc Al, trigonal Te, solid I₂ and solid Br₂.", "No moments survive from a start with parallel spins.", "The band gap is indirect, from Γ to the zone-boundary point k = (0, 0, 0.5). The least direct gap lies at a point near k = (0.28, 0, −0.39). Here k is in the reciprocal axes of the conventional cell."]}, "run_times": {"relaxation_and_ground_state": ["The learned potential PET-MAD, first guess at the structure, which DFT may not use (6 atoms): 13 s on 4 vCPUs (Intel Xeon).", "Our DFT code, r²SCAN+rVV10 single point, 3 runs (6 atoms): from 9 s (36 k-points) to 16 s (48 k-points, spin-polarised) on 4 vCPUs, summing to 40 s.", "Our DFT code, r²SCAN+rVV10 relaxation, 4 runs (6 atoms): from 11 s (48 k-points, 2 steps) to 33 s (48 k-points, 11 steps) on 4 vCPUs (Intel Xeon), summing to 89 s.", "Our DFT code, r²SCAN+rVV10 relaxation (6 atoms, 200 k-points, 5 steps): 14 s on 16 vCPUs (AMD EPYC).", "Our DFT code, r²SCAN+rVV10 single point with band energies, 3 runs (6 atoms, 48 k-points): from 11 s (bands at 23 k-points) to 19 s (bands at 98 k-points) on 4 vCPUs, summing to 41 s.", "Our DFT code, r²SCAN+rVV10+SOC single point with band energies, 2 runs (6 atoms, 36 k-points): 8 s (bands at 11 k-points) and 9 s (with a search for the band edges over many further k-points) on 16 vCPUs (AMD EPYC).", "Together these used 20 vCPU-minutes."]}}